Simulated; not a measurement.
{"material": "amorphous Mg₀.₇Hf₀.₃O₁.₃ on Si", "family": "amorphous insulators on silicon, germanium and other cubic channels", "design": {"channel": "Si", "host": "Mg", "guest": "Hf", "share": 0.3, "nitrogen": 0}, "what": "one periodic stack of amorphous Mg₀.₇Hf₀.₃O₁.₃ and Si(001), with two interfaces", "formula": "Hf17Mg39O89Si88", "method": "A stack is periodic, with two abrupt interfaces on Si(001), and has no native oxide, interlayer, hydrogen or fixed charge. The insulator has just enough extra anions to take the electrons of the faces' cut bonds. The insulator was melted and quenched between the faces by the learned potential PET-MAD, with every mass set to 25 u, under restraints that keep the channel whole, its back bonds free of anions, the anions apart and the film unpolarised. Then r²SCAN relaxed it for up to about eight steps at one k-point, with the channel's inner planes held, and lined up the two sides by the potentials at their atoms. The insulator's edges are medians over 6 cells of the glass alone, which PET-MAD quenched and r²SCAN relaxed. They are from PBE0 with 1/ε∞ of exact exchange, in one snapshot of PET-MAD's zero-point and 300 K vibrations. The channel's edges are HSE06's at r²SCAN's lattice, with the valence edge raised as spin–orbit coupling raises r²SCAN's. The code is our DFT code, but for the channel's lattice and spin–orbit shift and the glass's ε∞, which are VASP's.", "check_against_measurements": {"summary": "This method failed its check, against internal photoemission from one group on 12 channels and photoemission from seven groups on silicon. Between channels, a change in the insulator's conduction edge over the channel's valence edge was 0.68 eV off (root mean square), where 0.5 was allowed and predicting no change gives 0.70. A change of insulator was 0.69 eV off for electrons, against 0.64, and 0.87 for holes, against 0.92. Without silica, both were about twice as far off as predicting no change. Against internal photoemission, the conduction edges of insulators other than silica lay 0.5 eV too low on silicon, on average, and 0.5 eV too high on germanium. Barriers for holes were 0.7 eV too high on average, and Al₂O₃'s and HfO₂'s on silicon 0.9 to 2.3 eV too high. Nine of the alloy channels weren't compared, SiGe among them. The channel's gap, which the barrier for electrons subtracts, is unchecked, as are the density, the permittivity and the bonds.", "properties": {}}, "caveats": ["The potential feels no long-range field, and it sets where the ions near the interface end up, and so the interface's dipole. Melting eight pairs again in r²SCAN moved their mean barriers by up to 0.7 eV, and the standard errors leave that out.", "A stack has a gap if r²SCAN gives it over 0.3 eV at its one k-point. The others are averaged in, and the mean is unsound if they are the majority.", "By our own rule, a cell is partly crystallised if its cations' strongest Bragg peak is over half a perfect crystal's. Glassy ones have 0.15 to 0.4 of it, and some lie between.", "The hybrid's gaps of these glasses can miss those of real films by about 2 eV either way. Silica's is 9.9 eV against a measured 8.9 (Afanas'ev and Stesmans, 2000)."], "against_photoemission": "This very pair wasn't compared. In the check's MgO on Si, the insulator's conduction edge over the channel's valence edge is 0.80 eV below one group's measured value, and the barrier for holes is 0.31 eV above what follows from that group's gap of the insulator. This design may miss by another amount.", "this_stack": {"electron_barrier_ev": 1.209, "hole_barrier_ev": 3.671, "r2scan_gap_at_one_k_point_ev": 1.28}, "mean_of_all_stacks": {"electron_barrier_ev": 1.671, "hole_barrier_ev": 3.21, "percent_with_a_gap": 90.0}, "partly_crystallised": false, "strongest_bragg_peak_of_the_cations": 0.438, "mean_atom_of_the_channel_faces": {"bonds_to_insulator_anions": 2.0, "bonds_to_insulator_cations": 0.125, "bonds_along_the_face": 0.0, "share_with_under_four_bonds": 0.0}, "largest_force_left_ev_angstrom": 0.439, "quench_ps": 14.1, "structure_from_learned_potential": {"lattice_angstrom": [[10.88, 0.0, 0.0], [0.0, 10.88, 0.0], [0.0, 0.0, 30.932]], "sites_fractional": [["Si", 0.9851, 0.9854, 0.4429], ["Si", 0.2779, 0.2697, 0.4394], ["Si", 0.0241, 0.5342, 0.444], ["Si", 0.2423, 0.7344, 0.4432], ["Si", 0.5288, 0.0175, 0.4425], ["Si", 0.7366, 0.2346, 0.4391], ["Si", 0.4928, 0.4769, 0.4378], ["Si", 0.7818, 0.7757, 0.4375], ["Si", 0.1284, 0.382, 0.4], ["Si", 0.3819, 0.1228, 0.3974], ["Si", 0.131, 0.8778, 0.3996], ["Si", 0.3748, 0.6201, 0.3964], ["Si", 0.633, 0.3745, 0.3942], ["Si", 0.8804, 0.1252, 0.397], ["Si", 0.6302, 0.8765, 0.3965], ["Si", 0.8873, 0.632, 0.3953], ["Si", 0.0037, 0.2545, 0.3541], ["Si", 0.2525, 0.0014, 0.3536], ["Si", 0.0086, 0.7565, 0.3517], ["Si", 0.2489, 0.5002, 0.3518], ["Si", 0.5023, 0.2502, 0.3516], ["Si", 0.7526, 0.0029, 0.3518], ["Si", 0.5009, 0.7504, 0.3534], ["Si", 0.7562, 0.5053, 0.3524], ["Si", 0.125, 0.125, 0.3078], ["Si", 0.375, 0.375, 0.3078], ["Si", 0.125, 0.625, 0.3078], ["Si", 0.375, 0.875, 0.3078], ["Si", 0.625, 0.125, 0.3078], ["Si", 0.875, 0.375, 0.3078], ["Si", 0.625, 0.625, 0.3078], ["Si", 0.875, 0.875, 0.3078], ["Si", 0.0, 0.0, 0.2638], ["Si", 0.25, 0.25, 0.2638], ["Si", 0.0, 0.5, 0.2638], ["Si", 0.25, 0.75, 0.2638], ["Si", 0.5, 0.0, 0.2638], ["Si", 0.75, 0.25, 0.2638], ["Si", 0.5, 0.5, 0.2638], ["Si", 0.75, 0.75, 0.2638], ["Si", 0.125, 0.375, 0.2198], ["Si", 0.375, 0.125, 0.2198], ["Si", 0.125, 0.875, 0.2198], ["Si", 0.375, 0.625, 0.2198], ["Si", 0.625, 0.375, 0.2198], ["Si", 0.875, 0.125, 0.2198], ["Si", 0.625, 0.875, 0.2198], ["Si", 0.875, 0.625, 0.2198], ["Si", 0.0, 0.25, 0.1759], ["Si", 0.25, 0.0, 0.1759], ["Si", 0.0, 0.75, 0.1759], ["Si", 0.25, 0.5, 0.1759], ["Si", 0.5, 0.25, 0.1759], ["Si", 0.75, 0.0, 0.1759], ["Si", 0.5, 0.75, 0.1759], ["Si", 0.75, 0.5, 0.1759], ["Si", 0.125, 0.125, 0.1319], ["Si", 0.375, 0.375, 0.1319], ["Si", 0.125, 0.625, 0.1319], ["Si", 0.375, 0.875, 0.1319], ["Si", 0.625, 0.125, 0.1319], ["Si", 0.875, 0.375, 0.1319], ["Si", 0.625, 0.625, 0.1319], ["Si", 0.875, 0.875, 0.1319], ["Si", 0.9995, 0.0006, 0.0871], ["Si", 0.2508, 0.2524, 0.0867], ["Si", 0.0001, 0.499, 0.0858], ["Si", 0.252, 0.7516, 0.0866], ["Si", 0.4977, 0.9997, 0.0887], ["Si", 0.7528, 0.2527, 0.0871], ["Si", 0.4967, 0.5001, 0.0874], ["Si", 0.7525, 0.752, 0.0885], ["Si", 0.1291, 0.3759, 0.04], ["Si", 0.3819, 0.1295, 0.0439], ["Si", 0.1275, 0.8794, 0.0425], ["Si", 0.3767, 0.6264, 0.0412], ["Si", 0.6238, 0.3772, 0.0441], ["Si", 0.8816, 0.1306, 0.0421], ["Si", 0.6279, 0.8794, 0.046], ["Si", 0.8766, 0.6319, 0.0429], ["Si", 0.0242, 0.2323, 0.9952], ["Si", 0.2408, 0.0224, 0.001], ["Si", 0.0195, 0.7401, 0.998], ["Si", 0.2312, 0.5252, 0.9962], ["Si", 0.5252, 0.2323, 0.9983], ["Si", 0.7324, 0.0252, 0.0022], ["Si", 0.5267, 0.7356, 0.0012], ["Si", 0.7281, 0.5249, 0.0026], ["O", 0.9158, 0.5509, 0.8039], ["O", 0.7733, 0.8032, 0.5634], ["Mg", 0.4006, 0.6165, 0.5079], ["O", 0.8142, 0.6333, 0.63], ["O", 0.5065, 0.9728, 0.587], ["O", 0.4189, 0.1958, 0.6479], ["Hf", 0.6502, 0.6261, 0.66], ["Hf", 0.3822, 0.1131, 0.5882], ["Mg", 0.6385, 0.3729, 0.7492], ["O", 0.4964, 0.8059, 0.9563], ["O", 0.7359, 0.4977, 0.7152], ["O", 0.2293, 0.2369, 0.8012], ["O", 0.2963, 0.7426, 0.6071], ["Mg", 0.9115, 0.491, 0.6047], ["Mg", 0.237, 0.3655, 0.7566], ["O", 0.1214, 0.6295, 0.9882], ["Mg", 0.0554, 0.6499, 0.5286], ["Hf", 0.8654, 0.6515, 0.8582], ["O", 0.4616, 0.2846, 0.9565], ["Hf", 0.1742, 0.8556, 0.8393], ["O", 0.9983, 0.7806, 0.9482], ["O", 0.5389, 0.5085, 0.6246], ["Hf", 0.6435, 0.1262, 0.8601], ["O", 0.969, 0.5477, 0.8999], ["O", 0.2908, 0.9822, 0.9521], ["Mg", 0.9114, 0.7854, 0.6094], ["O", 0.774, 0.7999, 0.886], ["O", 0.0322, 0.0222, 0.8913], ["Mg", 0.9229, 0.9481, 0.5357], ["O", 0.5113, 0.2384, 0.5537], ["Mg", 0.9445, 0.0495, 0.6886], ["O", 0.5894, 0.5084, 0.7928], ["O", 0.4554, 0.4787, 0.8761], ["O", 0.763, 0.732, 0.7087], ["Mg", 0.3773, 0.1314, 0.8142], ["O", 0.526, 0.6226, 0.7134], ["Hf", 0.6024, 0.4097, 0.8486], ["O", 0.3474, 0.0605, 0.7506], ["Hf", 0.1924, 0.0934, 0.9105], ["O", 0.134, 0.1255, 0.9797], ["Mg", 0.6178, 0.3733, 0.5874], ["O", 0.2628, 0.7485, 0.7978], ["Mg", 0.1583, 0.6324, 0.6273], ["O", 0.964, 0.5078, 0.491], ["Mg", 0.3768, 0.3755, 0.6685], ["O", 0.8267, 0.9742, 0.6405], ["Mg", 0.6345, 0.1309, 0.5207], ["O", 0.3356, 0.4933, 0.5469], ["O", 0.9144, 0.3226, 0.575], ["Mg", 0.7275, 0.9037, 0.6906], ["Mg", 0.9268, 0.6408, 0.6901], ["O", 0.0301, 0.8087, 0.5583], ["O", 0.2862, 0.0024, 0.8625], ["O", 0.2377, 0.226, 0.4867], ["O", 0.8784, 0.8809, 0.4577], ["O", 0.1198, 0.0205, 0.7082], ["Mg", 0.3679, 0.3245, 0.5235], ["O", 0.5036, 0.3216, 0.7115], ["Mg", 0.4164, 0.8537, 0.6391], ["Hf", 0.1053, 0.5963, 0.788], ["Hf", 0.8856, 0.158, 0.6005], ["O", 0.7494, 0.5093, 0.8703], ["Hf", 0.8661, 0.3885, 0.9103], ["O", 0.5508, 0.0135, 0.8088], ["O", 0.2301, 0.2722, 0.7012], ["O", 0.7345, 0.495, 0.5555], ["Hf", 0.9157, 0.3604, 0.7981], ["O", 0.2902, 0.9967, 0.6367], ["Mg", 0.1664, 0.3469, 0.8487], ["Mg", 0.1243, 0.1089, 0.7689], ["Mg", 0.9261, 0.8507, 0.7753], ["O", 0.0663, 0.424, 0.7632], ["Mg", 0.8315, 0.3458, 0.6815], ["Hf", 0.3804, 0.6917, 0.7456], ["Mg", 0.8528, 0.3942, 0.5211], ["O", 0.7309, 0.7039, 0.479], ["O", 0.5401, 0.5384, 0.4818], ["O", 0.2697, 0.546, 0.7488], ["Hf", 0.6746, 0.6432, 0.7576], ["O", 0.24, 0.4653, 0.6405], ["O", 0.485, 0.7604, 0.8621], ["Mg", 0.6824, 0.9323, 0.5961], ["O", 0.1974, 0.5241, 0.84], ["Hf", 0.2847, 0.0973, 0.6919], ["Mg", 0.151, 0.1191, 0.5304], ["Mg", 0.3521, 0.6236, 0.8606], ["Mg", 0.1979, 0.4177, 0.58], ["O", 0.7883, 0.0548, 0.8302], ["Mg", 0.9612, 0.0994, 0.838], ["O", 0.3182, 0.7663, 0.487], ["O", 0.2389, 0.2599, 0.8968], ["O", 0.063, 0.969, 0.8035], ["O", 0.6305, 0.1298, 0.4514], ["O", 0.9588, 0.2133, 0.6605], ["Mg", 0.4974, 0.961, 0.7513], ["O", 0.0247, 0.7418, 0.8366], ["Mg", 0.4168, 0.8796, 0.5328], ["O", 0.0687, 0.5469, 0.5791], ["O", 0.0455, 0.7554, 0.6538], ["O", 0.5375, 0.7863, 0.773], ["O", 0.0279, 0.0353, 0.4894], ["Mg", 0.0946, 0.3544, 0.67], ["O", 0.7688, 0.0661, 0.5574], ["O", 0.0336, 0.7243, 0.743], ["Hf", 0.6803, 0.6648, 0.5375], ["O", 0.5108, 0.2414, 0.839], ["O", 0.5888, 0.9738, 0.8903], ["Mg", 0.406, 0.6007, 0.594], ["O", 0.5051, 0.7081, 0.549], ["O", 0.2408, 0.7545, 0.8912], ["O", 0.736, 0.23, 0.7192], ["O", 0.737, 0.3135, 0.7999], ["O", 0.7856, 0.4562, 0.9616], ["O", 0.7041, 0.2677, 0.6321], ["O", 0.846, 0.972, 0.7352], ["O", 0.2796, 0.9962, 0.5498], ["O", 0.961, 0.1888, 0.7776], ["Mg", 0.3655, 0.3784, 0.9187], ["O", 0.7186, 0.2773, 0.8889], ["Mg", 0.6563, 0.8528, 0.9316], ["Hf", 0.5952, 0.1918, 0.6791], ["O", 0.7664, 0.2755, 0.4879], ["O", 0.6299, 0.1272, 0.9861], ["Mg", 0.1355, 0.8306, 0.7026], ["O", 0.3909, 0.3694, 0.4551], ["O", 0.3229, 0.8101, 0.7033], ["O", 0.0249, 0.0639, 0.5771], ["O", 0.9722, 0.2789, 0.9491], ["O", 0.5788, 0.0158, 0.6986], ["O", 0.783, 0.9546, 0.9594], ["Mg", 0.3896, 0.8643, 0.9089], ["Hf", 0.6168, 0.8507, 0.8357], ["O", 0.5948, 0.7928, 0.6437], ["O", 0.5105, 0.9836, 0.4927], ["O", 0.9614, 0.4688, 0.6671], ["O", 0.1285, 0.6405, 0.4624], ["Mg", 0.1229, 0.6336, 0.9192], ["O", 0.2538, 0.2456, 0.5706], ["O", 0.9788, 0.3085, 0.8555], ["Mg", 0.7925, 0.1204, 0.7671], ["Mg", 0.9098, 0.9068, 0.9183], ["Mg", 0.1739, 0.8931, 0.5892], ["O", 0.6337, 0.6349, 0.986], ["O", 0.7633, 0.7504, 0.8041], ["O", 0.259, 0.5026, 0.9453]]}, "structure_after_r2scan": {"lattice_angstrom": [[10.88, 0.0, 0.0], [0.0, 10.88, 0.0], [0.0, 0.0, 30.932]], "sites_fractional": [["Si", 0.9788, 0.9793, 0.442], ["Si", 0.2728, 0.2663, 0.4387], ["Si", 0.017, 0.5299, 0.4432], ["Si", 0.2338, 0.7296, 0.4416], ["Si", 0.5264, 0.0187, 0.4403], ["Si", 0.7337, 0.2265, 0.4393], ["Si", 0.4881, 0.4714, 0.4383], ["Si", 0.7757, 0.7718, 0.4368], ["Si", 0.1234, 0.3785, 0.3999], ["Si", 0.3794, 0.1231, 0.3965], ["Si", 0.1274, 0.876, 0.3991], ["Si", 0.3725, 0.6175, 0.3968], ["Si", 0.6304, 0.3698, 0.3953], ["Si", 0.8753, 0.1199, 0.3965], ["Si", 0.6278, 0.8763, 0.3958], ["Si", 0.882, 0.6289, 0.3949], ["Si", 0.0002, 0.2508, 0.3538], ["Si", 0.2508, 0.9999, 0.353], ["Si", 0.0056, 0.7535, 0.3514], ["Si", 0.2466, 0.4976, 0.3518], ["Si", 0.5008, 0.2495, 0.3511], ["Si", 0.7506, 0.9999, 0.3508], ["Si", 0.4988, 0.7485, 0.3532], ["Si", 0.7523, 0.5015, 0.3524], ["Si", 0.125, 0.125, 0.3078], ["Si", 0.375, 0.375, 0.3078], ["Si", 0.125, 0.625, 0.3078], ["Si", 0.375, 0.875, 0.3078], ["Si", 0.625, 0.125, 0.3078], ["Si", 0.875, 0.375, 0.3078], ["Si", 0.625, 0.625, 0.3078], ["Si", 0.875, 0.875, 0.3078], ["Si", 0.0, 0.0, 0.2638], ["Si", 0.25, 0.25, 0.2638], ["Si", 0.0, 0.5, 0.2638], ["Si", 0.25, 0.75, 0.2638], ["Si", 0.5, 0.0, 0.2638], ["Si", 0.75, 0.25, 0.2638], ["Si", 0.5, 0.5, 0.2638], ["Si", 0.75, 0.75, 0.2638], ["Si", 0.125, 0.375, 0.2198], ["Si", 0.375, 0.125, 0.2198], ["Si", 0.125, 0.875, 0.2198], ["Si", 0.375, 0.625, 0.2198], ["Si", 0.625, 0.375, 0.2198], ["Si", 0.875, 0.125, 0.2198], ["Si", 0.625, 0.875, 0.2198], ["Si", 0.875, 0.625, 0.2198], ["Si", 0.0, 0.25, 0.1759], ["Si", 0.25, 0.0, 0.1759], ["Si", 0.0, 0.75, 0.1759], ["Si", 0.25, 0.5, 0.1759], ["Si", 0.5, 0.25, 0.1759], ["Si", 0.75, 0.0, 0.1759], ["Si", 0.5, 0.75, 0.1759], ["Si", 0.75, 0.5, 0.1759], ["Si", 0.125, 0.125, 0.1319], ["Si", 0.375, 0.375, 0.1319], ["Si", 0.125, 0.625, 0.1319], ["Si", 0.375, 0.875, 0.1319], ["Si", 0.625, 0.125, 0.1319], ["Si", 0.875, 0.375, 0.1319], ["Si", 0.625, 0.625, 0.1319], ["Si", 0.875, 0.875, 0.1319], ["Si", 0.9979, 0.0014, 0.0873], ["Si", 0.2488, 0.2525, 0.0868], ["Si", 0.9984, 0.4996, 0.0859], ["Si", 0.25, 0.7518, 0.0866], ["Si", 0.4968, 0.9994, 0.0886], ["Si", 0.7506, 0.2533, 0.0873], ["Si", 0.4953, 0.5006, 0.0876], ["Si", 0.7516, 0.7515, 0.0882], ["Si", 0.1239, 0.374, 0.0398], ["Si", 0.376, 0.1263, 0.044], ["Si", 0.1216, 0.8767, 0.0425], ["Si", 0.3721, 0.6248, 0.0412], ["Si", 0.6184, 0.3746, 0.0444], ["Si", 0.8765, 0.1283, 0.0423], ["Si", 0.6245, 0.8767, 0.0457], ["Si", 0.8721, 0.6283, 0.0421], ["Si", 0.0169, 0.2299, 0.9953], ["Si", 0.2331, 0.02, 0.0012], ["Si", 0.0134, 0.7378, 0.9977], ["Si", 0.2243, 0.5241, 0.9967], ["Si", 0.5172, 0.2301, 0.9991], ["Si", 0.7266, 0.024, 0.0022], ["Si", 0.5217, 0.7328, 0.0012], ["Si", 0.7219, 0.5201, 0.0026], ["O", 0.9112, 0.5401, 0.8101], ["O", 0.7448, 0.7658, 0.5659], ["Mg", 0.379, 0.6036, 0.5057], ["O", 0.7907, 0.6047, 0.6347], ["O", 0.508, 0.9793, 0.5764], ["O", 0.3996, 0.1813, 0.6487], ["Hf", 0.6215, 0.6199, 0.6581], ["Hf", 0.3671, 0.0985, 0.5882], ["Mg", 0.6192, 0.3452, 0.7536], ["O", 0.4878, 0.8031, 0.9565], ["O", 0.7629, 0.4599, 0.7397], ["O", 0.21, 0.2236, 0.8021], ["O", 0.2703, 0.7193, 0.608], ["Mg", 0.8897, 0.4696, 0.6073], ["Mg", 0.219, 0.348, 0.7562], ["O", 0.117, 0.6296, 0.9875], ["Mg", 0.039, 0.6364, 0.5298], ["Hf", 0.8517, 0.6413, 0.8615], ["O", 0.4508, 0.2807, 0.9574], ["Hf", 0.1617, 0.8483, 0.8389], ["O", 0.9863, 0.779, 0.9485], ["O", 0.5099, 0.4879, 0.6251], ["Hf", 0.6375, 0.1221, 0.8552], ["O", 0.9533, 0.5391, 0.9026], ["O", 0.2811, 0.9784, 0.9523], ["Mg", 0.8889, 0.7633, 0.6107], ["O", 0.76, 0.793, 0.8869], ["O", 0.021, 0.0179, 0.8901], ["Mg", 0.9145, 0.9359, 0.5334], ["O", 0.4957, 0.2277, 0.5543], ["Mg", 0.9328, 0.0139, 0.6859], ["O", 0.5643, 0.4879, 0.7946], ["O", 0.4392, 0.4707, 0.8785], ["O", 0.7361, 0.7028, 0.7081], ["Mg", 0.358, 0.1209, 0.8146], ["O", 0.5198, 0.5919, 0.7147], ["Hf", 0.5821, 0.397, 0.8516], ["O", 0.337, 0.0449, 0.7498], ["Hf", 0.1795, 0.0858, 0.9101], ["O", 0.1267, 0.123, 0.9803], ["Mg", 0.6055, 0.3546, 0.5861], ["O", 0.2491, 0.738, 0.7974], ["Mg", 0.1358, 0.6093, 0.6288], ["O", 0.9588, 0.5039, 0.4909], ["Mg", 0.3834, 0.3758, 0.6625], ["O", 0.8121, 0.9357, 0.6399], ["Mg", 0.6004, 0.0864, 0.528], ["O", 0.3115, 0.4805, 0.545], ["O", 0.9061, 0.3043, 0.5757], ["Mg", 0.713, 0.8822, 0.6923], ["Mg", 0.9064, 0.6121, 0.6923], ["O", 0.0091, 0.7937, 0.5591], ["O", 0.2748, 0.9935, 0.8626], ["O", 0.2311, 0.2168, 0.4855], ["O", 0.8732, 0.8747, 0.4582], ["O", 0.1073, 0.9907, 0.7062], ["Mg", 0.3551, 0.3124, 0.5234], ["O", 0.4924, 0.31, 0.7098], ["Mg", 0.3792, 0.8206, 0.6444], ["Hf", 0.0926, 0.5833, 0.791], ["Hf", 0.8754, 0.1384, 0.5986], ["O", 0.7323, 0.4989, 0.8698], ["Hf", 0.8504, 0.3767, 0.9095], ["O", 0.549, 0.0044, 0.8052], ["O", 0.1911, 0.2359, 0.7066], ["O", 0.7203, 0.4781, 0.5556], ["Hf", 0.8833, 0.3587, 0.7924], ["O", 0.2834, 0.9754, 0.6358], ["Mg", 0.1394, 0.339, 0.8474], ["Mg", 0.1043, 0.1058, 0.7642], ["Mg", 0.917, 0.8389, 0.7792], ["O", 0.0537, 0.4132, 0.767], ["Mg", 0.8248, 0.3099, 0.6847], ["Hf", 0.3716, 0.6701, 0.748], ["Mg", 0.8527, 0.3875, 0.522], ["O", 0.72, 0.6992, 0.4774], ["O", 0.5314, 0.5308, 0.484], ["O", 0.2611, 0.5265, 0.7529], ["Hf", 0.6666, 0.6158, 0.761], ["O", 0.2209, 0.4385, 0.6407], ["O", 0.473, 0.7556, 0.8629], ["Mg", 0.6662, 0.9055, 0.5957], ["O", 0.1795, 0.5203, 0.8455], ["Hf", 0.2694, 0.0765, 0.6919], ["Mg", 0.1431, 0.1072, 0.5284], ["Mg", 0.3408, 0.6168, 0.8635], ["Mg", 0.1762, 0.4004, 0.5787], ["O", 0.7838, 0.034, 0.8293], ["Mg", 0.9517, 0.0983, 0.8358], ["O", 0.3052, 0.7593, 0.4867], ["O", 0.2189, 0.2527, 0.896], ["O", 0.0552, 0.9648, 0.8022], ["O", 0.6266, 0.1268, 0.4564], ["O", 0.9411, 0.1802, 0.6599], ["Mg", 0.4858, 0.9443, 0.7509], ["O", 0.0072, 0.7421, 0.8389], ["Mg", 0.403, 0.8692, 0.5291], ["O", 0.0449, 0.5299, 0.5802], ["O", 0.0223, 0.7267, 0.6564], ["O", 0.5224, 0.7701, 0.7735], ["O", 0.0217, 0.027, 0.4889], ["Mg", 0.0824, 0.3278, 0.6681], ["O", 0.7612, 0.0412, 0.5568], ["O", 0.0157, 0.7062, 0.7463], ["Hf", 0.6557, 0.6403, 0.5326], ["O", 0.4893, 0.2296, 0.8409], ["O", 0.5806, 0.9726, 0.8875], ["Mg", 0.3843, 0.587, 0.5908], ["O", 0.4837, 0.693, 0.5483], ["O", 0.2283, 0.7493, 0.8914], ["O", 0.7153, 0.2065, 0.7205], ["O", 0.7109, 0.2799, 0.8049], ["O", 0.7728, 0.4471, 0.9613], ["O", 0.6895, 0.2484, 0.6321], ["O", 0.8346, 0.9475, 0.7349], ["O", 0.2666, 0.9805, 0.5496], ["O", 0.9401, 0.185, 0.7742], ["Mg", 0.3475, 0.3667, 0.9192], ["O", 0.7001, 0.2663, 0.8912], ["Mg", 0.6444, 0.8579, 0.9309], ["Hf", 0.5788, 0.1739, 0.6785], ["O", 0.7884, 0.2774, 0.4829], ["O", 0.6237, 0.1263, 0.9875], ["Mg", 0.1177, 0.8026, 0.7044], ["O", 0.3838, 0.3666, 0.4558], ["O", 0.3061, 0.778, 0.7036], ["O", 0.0178, 0.0454, 0.5771], ["O", 0.9624, 0.273, 0.949], ["O", 0.5655, 0.9967, 0.6974], ["O", 0.7741, 0.9564, 0.9584], ["Mg", 0.3757, 0.8588, 0.9091], ["Hf", 0.6063, 0.8424, 0.8353], ["O", 0.561, 0.7797, 0.6413], ["O", 0.4944, 0.97, 0.4883], ["O", 0.9441, 0.4388, 0.6687], ["O", 0.1214, 0.6355, 0.4607], ["Mg", 0.1141, 0.6195, 0.9174], ["O", 0.2399, 0.2296, 0.5701], ["O", 0.9504, 0.3037, 0.852], ["Mg", 0.7807, 0.0967, 0.7664], ["Mg", 0.8978, 0.9024, 0.9169], ["Mg", 0.1535, 0.882, 0.5871], ["O", 0.6271, 0.6305, 0.9865], ["O", 0.7481, 0.7323, 0.8052], ["O", 0.2501, 0.4962, 0.946]]}, "definitions": "The barrier for holes is the channel's valence edge less the insulator's, and that for electrons is the insulator's conduction edge less the channel's. By our own rule, the glass's valence edge passes over one filled level for every 20 anions, which in oxides usually puts it 0.2 to 0.7 eV under the highest, and with nitrogen can put it further. Its conduction edge passes over up to as many empty levels that are spread over fewer than ten atoms.", "run_times": ["r²SCAN and HSE06 on the channel's crystal in our DFT code (8 atoms): 26 s on 16 vCPUs (Intel Xeon).", "melt, quench and vibrations of the glass with PET-MAD, 6 runs (115 atoms): 2,476 to 5,601 s each on 4 vCPUs (AMD EPYC).", "r²SCAN relaxation of the glass in our DFT code, 6 runs (115 atoms): 113 to 581 s each on 16 vCPUs (AMD EPYC, Intel Xeon).", "levels of the glass in our DFT code, once with HSE06 and twice with dielectric-dependent PBE0, 6 runs (115 atoms): 352 to 670 s each on 16 vCPUs (AMD EPYC, Intel Xeon).", "melt and quench of the insulator on the channel with PET-MAD, 10 runs (233 atoms): 897 to 1,316 s each on 16 vCPUs (AMD EPYC, Intel Xeon).", "r²SCAN relaxation of the stack in our DFT code, 10 runs (233 atoms): 163 to 387 s each on 16 vCPUs (AMD EPYC, Intel Xeon)."]}